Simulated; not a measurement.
{"series": "Knocking Ti, kicked with any ligands of its own, off rutile TiO₂, along the normal", "what_changes": "the face and its ending, and with them the slab", "about": "These values are gathered from the members' own records, and the series may have further members that aren't given here. A pair of members is compared in the methods that have both. The methods disagree on it if two put it in opposite orders, each by more than any stated margin, and it's otherwise too close to tell if one is within that margin. Signs are counted likewise. A percentage is null where the mean size is within the margin. Agreement between methods doesn't show that they're right.", "quantities": [{"quantity": "the least kick that takes it off, in eV", "methods_and_checks": ["Molecular dynamics in r²SCAN in VASP, on few k-points, with each threshold found to within 3%. Where surfaces are compared, each has one site, chosen for its few bonds to the host, and beside a foreign atom if any is. It needn't be the easiest site. A group's atoms all get the same velocity, and the threshold for a recoil of just one of them could be quite different. A sample was searched again in other functionals. Three thresholds in r²SCAN were checked against electron-beam damage. A threshold's largest part is the energy to free an atom, which was checked by 24 elements' cohesive energies, without zero-point or spin–orbit terms. In r²SCAN those are a mean of 0.36 eV (6%) off, and the differences between elements 0.51 eV (25%), of which 94% have the right sign. The three thresholds meet the marks that were set beforehand, and those differences miss theirs, of 20%. Neither check has a surface of this sort, so it's unchecked."], "members": [{"member": "a rearranged form of fluorinated rutile TiO₂(110), with terminal F and bridging F: TiF from atom 101, with 5 bonds to F and O", "note": "TiF₃O leaves. Its own record lists doubts.", "r²SCAN": 11.0}, {"member": "bare rutile TiO₂(110): Ti from atom 96, with 5 bonds to O", "r²SCAN": 26.6}, {"member": "chlorinated rutile TiO₂(110), with 2.6 terminal Cl and 2.6 bridging Cl per nm²: TiCl from atom 98, with 5 bonds to O", "r²SCAN": 22.7}]}, {"quantity": "the frozen removal energy, in eV", "methods_and_checks": ["In VASP, on few k-points. The energy to take the kicked atoms far away with every atom frozen, theirs and the slab's, as single points on the r²SCAN structure. The slab and the free atoms are each neutral, and each the lowest that a few starting spins led to. The other methods start from r²SCAN's electronic states, and only rVV10 has long-range dispersion. Nothing relaxes, so it's more than a desorption energy. It can't be measured."], "members": [{"member": "a rearranged form of fluorinated rutile TiO₂(110), with terminal F and bridging F: TiF from atom 101, with 5 bonds to F and O", "note": "Its own record lists doubts.", "r²SCAN": 17.82, "r²SCAN+rVV10": 18.05, "PBEsol": 17.94, "RPBE": 16.17, "HSE06": 17.76}, {"member": "bare rutile TiO₂(110): Ti from atom 96, with 5 bonds to O", "r²SCAN": 20.88, "r²SCAN+rVV10": 21.15, "PBEsol": 21.26, "RPBE": 19.14, "HSE06": 20.89}, {"member": "chlorinated rutile TiO₂(110), with 2.6 terminal Cl and 2.6 bridging Cl per nm²: TiCl from atom 98, with 5 bonds to O", "r²SCAN": 16.45, "r²SCAN+rVV10": 16.85, "PBEsol": 16.45, "RPBE": 14.57, "HSE06": 16.32}], "agreement": {"margin": 0.1, "all methods": {"on_each_member's_sign": {"agree": 3, "disagree": 0}, "on_each_pair's_order": {"agree": 3, "disagree": 0}}, "r²SCAN+rVV10 against r²SCAN": {"on_each_member's_sign": {"agree": 3, "disagree": 0}, "on_each_pair's_order": {"agree": 3, "disagree": 0}, "mean_difference": 0.3, "mean_absolute_difference_as_percent_of_the_mean_size": 1.6, "mean_absolute_difference_in_changes_between_members_as_percent_of_their_mean_size": 3.8}, "PBEsol against r²SCAN": {"on_each_member's_sign": {"agree": 3, "disagree": 0}, "on_each_pair's_order": {"agree": 3, "disagree": 0}, "mean_difference": 0.167, "mean_absolute_difference_as_percent_of_the_mean_size": 0.9, "mean_absolute_difference_in_changes_between_members_as_percent_of_their_mean_size": 8.6}, "RPBE against r²SCAN": {"on_each_member's_sign": {"agree": 3, "disagree": 0}, "on_each_pair's_order": {"agree": 3, "disagree": 0}, "mean_difference": -1.76, "mean_absolute_difference_as_percent_of_the_mean_size": 9.6, "mean_absolute_difference_in_changes_between_members_as_percent_of_their_mean_size": 5.2}, "HSE06 against r²SCAN": {"on_each_member's_sign": {"agree": 3, "disagree": 0}, "on_each_pair's_order": {"agree": 3, "disagree": 0}, "mean_difference": -0.06, "mean_absolute_difference_as_percent_of_the_mean_size": 0.4, "mean_absolute_difference_in_changes_between_members_as_percent_of_their_mean_size": 3.2}}}]}